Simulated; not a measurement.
{"series": "added X (7.8 per nm², or 5/4 for each (1×1) cell of the unreconstructed face), on bare Ge(100), with buckled dimers (p(2×2))", "what_changes": "the halogen X", "about": "These values are gathered from the members' own records, and the series may have further members that aren't given here. A pair of members is compared in the methods that have both. The methods disagree on it if two put it in opposite orders, each by more than any stated margin, and it's otherwise too close to tell if one is within that margin. Signs are counted likewise. A percentage is null where the mean size is within the margin. Agreement between methods doesn't show that they're right.", "quantities": [{"quantity": "the mean energy of 1/2 X₂(g) → X(surface), in eV", "methods_and_checks": ["r²SCAN+rVV10, on the lowest structures that a search on learned potentials and DFT's relaxations found. A mean or a change counts from the starting surface. RPBE, rev-vdW-DF2 and HSE06 are single points on the r²SCAN+rVV10 structures and lattice, and of those only rev-vdW-DF2 has dispersion. The cell keeps the untreated lattice, so a modified layer can be strained. Energies have no zero-point, thermal or spin–orbit terms, and none is a barrier. Against measurements, r²SCAN+rVV10 overbound atoms on metals by a mean 12% of their bonds (28% for halogens), where RPBE erred by 5%, and its shifts of levels were off by 38%. Both missed our marks. No binding energy was checked on a semiconductor."], "members": [{"member": "F", "note": "Back bonds broken in the cell: 2. Added atoms that lie beneath a neighbour: 0.", "r²SCAN+rVV10": -3.69, "RPBE": -3.2, "rev-vdW-DF2": -3.42, "HSE06": -3.55}, {"member": "Cl", "note": "Back bonds broken in the cell: 3. Added atoms that lie beneath a neighbour: 0. Atoms other than H, N, O, S and halogens that lie over 1.2 Å from the starting places that they best match: 1 Ge (up to 4.7 Å; 1 lifted by over 1.5 Å, and at most 2.9). New bonds among the surface's own atoms: 1 Ge–Ge.", "r²SCAN+rVV10": -1.98, "RPBE": -1.5, "rev-vdW-DF2": -1.76, "HSE06": -1.77}, {"member": "Br", "note": "Back bonds broken in the cell: 3. Added atoms that lie beneath a neighbour: 0. Atoms other than H, N, O, S and halogens that lie over 1.2 Å from the starting places that they best match: 2 Ge (up to 2.8 Å; 1 lifted by over 1.5 Å, and at most 2.4). New bonds among the surface's own atoms: 2 Ge–Ge.", "r²SCAN+rVV10": -1.69, "RPBE": -1.15, "rev-vdW-DF2": -1.48, "HSE06": -1.44}, {"member": "I", "note": "Back bonds broken in the cell: 6. Added atoms that lie beneath a neighbour: 0. Atoms other than H, N, O, S and halogens that lie over 1.2 Å from the starting places that they best match: 3 Ge (up to 4.6 Å; 2 lifted by over 1.5 Å, and at most 2.2). New bonds among the surface's own atoms: 3 Ge–Ge.", "r²SCAN+rVV10": -1.29, "RPBE": -0.73, "rev-vdW-DF2": -1.16, "HSE06": -1.01}], "agreement": {"margin": 0.03, "all methods": {"on_each_member's_sign": {"agree": 4, "disagree": 0}, "on_each_pair's_order": {"agree": 6, "disagree": 0}}, "RPBE against r²SCAN+rVV10": {"on_each_member's_sign": {"agree": 4, "disagree": 0}, "on_each_pair's_order": {"agree": 6, "disagree": 0}, "mean_difference": 0.517, "mean_absolute_difference_as_percent_of_the_mean_size": 23.9, "mean_absolute_difference_in_changes_between_members_as_percent_of_their_mean_size": 3.9}, "rev-vdW-DF2 against r²SCAN+rVV10": {"on_each_member's_sign": {"agree": 4, "disagree": 0}, "on_each_pair's_order": {"agree": 6, "disagree": 0}, "mean_difference": 0.208, "mean_absolute_difference_as_percent_of_the_mean_size": 9.6, "mean_absolute_difference_in_changes_between_members_as_percent_of_their_mean_size": 5.7}, "HSE06 against r²SCAN+rVV10": {"on_each_member's_sign": {"agree": 4, "disagree": 0}, "on_each_pair's_order": {"agree": 6, "disagree": 0}, "mean_difference": 0.22, "mean_absolute_difference_as_percent_of_the_mean_size": 10.2, "mean_absolute_difference_in_changes_between_members_as_percent_of_their_mean_size": 6.1}}}, {"quantity": "the rise of the vacuum level over the slab's inside, in eV", "methods_and_checks": ["r²SCAN+rVV10, on the lowest structures that a search on learned potentials and DFT's relaxations found. A mean or a change counts from the starting surface. RPBE, rev-vdW-DF2 and HSE06 are single points on the r²SCAN+rVV10 structures and lattice, and of those only rev-vdW-DF2 has dispersion. The cell keeps the untreated lattice, so a modified layer can be strained. Energies have no zero-point, thermal or spin–orbit terms, and none is a barrier. Against measurements, r²SCAN+rVV10 overbound atoms on metals by a mean 12% of their bonds (28% for halogens), where RPBE erred by 5%, and its shifts of levels were off by 38%. Both missed our marks. No binding energy was checked on a semiconductor. A rebuilt layer's shift of levels depends on the structure that its search ended in, which all the methods share. In 76 such layers a second search moved it by a mean 22% (0.24 eV) in r²SCAN+rVV10, and by up to 2 eV, with a change of sign. It moved 78 plain overlayers' shifts by a mean 4%, and seven of those by 0.05 to 0.5 eV."], "members": [{"member": "F", "r²SCAN+rVV10": 1.93, "RPBE": 1.9, "rev-vdW-DF2": 1.97, "HSE06": 2.1}, {"member": "Cl", "r²SCAN+rVV10": 1.38, "RPBE": 1.4, "rev-vdW-DF2": 1.41, "HSE06": 1.49}, {"member": "Br", "r²SCAN+rVV10": 1.1, "RPBE": 1.12, "rev-vdW-DF2": 1.13, "HSE06": 1.21}, {"member": "I", "r²SCAN+rVV10": 0.89, "RPBE": 0.9, "rev-vdW-DF2": 0.91, "HSE06": 1.02}], "agreement": {"margin": 0.03, "all methods": {"on_each_member's_sign": {"agree": 4, "disagree": 0}, "on_each_pair's_order": {"agree": 6, "disagree": 0}}, "RPBE against r²SCAN+rVV10": {"on_each_member's_sign": {"agree": 4, "disagree": 0}, "on_each_pair's_order": {"agree": 6, "disagree": 0}, "mean_difference": 0.005, "mean_absolute_difference_as_percent_of_the_mean_size": 1.5, "mean_absolute_difference_in_changes_between_members_as_percent_of_their_mean_size": 4.7}, "rev-vdW-DF2 against r²SCAN+rVV10": {"on_each_member's_sign": {"agree": 4, "disagree": 0}, "on_each_pair's_order": {"agree": 6, "disagree": 0}, "mean_difference": 0.03, "mean_absolute_difference_as_percent_of_the_mean_size": 2.3, "mean_absolute_difference_in_changes_between_members_as_percent_of_their_mean_size": 1.8}, "HSE06 against r²SCAN+rVV10": {"on_each_member's_sign": {"agree": 4, "disagree": 0}, "on_each_pair's_order": {"agree": 6, "disagree": 0}, "mean_difference": 0.13, "mean_absolute_difference_as_percent_of_the_mean_size": 9.8, "mean_absolute_difference_in_changes_between_members_as_percent_of_their_mean_size": 5.9}}}, {"quantity": "the energy to take off GeX₂(g), in eV", "methods_and_checks": ["r²SCAN+rVV10. Each value is one local removal from the lowest structure that a search found, with ligands from within 5 Å. What stays behind was only relaxed, so a value is an upper bound, and can jump by several eV between members with the atom that was within reach and how well its hole heals. All the methods share those structures, so their agreement doesn't make such a jump a trend in etching. None has been checked against a measurement. RPBE, rev-vdW-DF2 and HSE06 are single points on the r²SCAN+rVV10 structures and lattice, and of those only rev-vdW-DF2 has dispersion. The cell keeps the untreated lattice, so a modified layer can be strained. Energies have no zero-point, thermal or spin–orbit terms, and none is a barrier."], "members": [{"member": "F", "note": "Bonds cut: 2 Ge–Ge and 2 Ge–F. It had 2 of its 2 ligands already.", "r²SCAN+rVV10": 2.2, "RPBE": 0.52, "rev-vdW-DF2": 1.29, "HSE06": 1.74}, {"member": "Cl", "note": "Bonds cut: 1 Ge–Ge and 1 Ge–Cl. It had 2 of its 2 ligands already.", "r²SCAN+rVV10": 1.01, "RPBE": -0.15, "rev-vdW-DF2": 0.65, "HSE06": 0.49}, {"member": "Br", "note": "Bonds cut: 3 Ge–Ge and 3 Ge–Br. It had 1 of its 2 ligands, but by the net change it left 1 of those behind, and took 2 from other atoms.", "r²SCAN+rVV10": 0.98, "RPBE": -0.65, "rev-vdW-DF2": 0.52, "HSE06": 0.34}, {"member": "I", "note": "Bonds cut: 1 Ge–Ge and 1 Ge–I. It had 2 of its 2 ligands already.", "r²SCAN+rVV10": 0.99, "RPBE": -0.43, "rev-vdW-DF2": 0.72, "HSE06": 0.29}], "agreement": {"margin": 0.03, "all methods": {"on_each_member's_sign": {"agree": 1, "disagree": 3}, "on_each_pair's_order": {"agree": 3, "disagree": 2, "too_close_to_tell": 1}}, "RPBE against r²SCAN+rVV10": {"on_each_member's_sign": {"agree": 1, "disagree": 3}, "on_each_pair's_order": {"agree": 3, "disagree": 0, "too_close_to_tell": 3}, "mean_difference": -1.47, "mean_absolute_difference_as_percent_of_the_mean_size": 113.7, "mean_absolute_difference_in_changes_between_members_as_percent_of_their_mean_size": 48.1}, "rev-vdW-DF2 against r²SCAN+rVV10": {"on_each_member's_sign": {"agree": 4, "disagree": 0}, "on_each_pair's_order": {"agree": 3, "disagree": 0, "too_close_to_tell": 3}, "mean_difference": -0.5, "mean_absolute_difference_as_percent_of_the_mean_size": 38.6, "mean_absolute_difference_in_changes_between_members_as_percent_of_their_mean_size": 54.9}, "HSE06 against r²SCAN+rVV10": {"on_each_member's_sign": {"agree": 4, "disagree": 0}, "on_each_pair's_order": {"agree": 3, "disagree": 0, "too_close_to_tell": 3}, "mean_difference": -0.58, "mean_absolute_difference_as_percent_of_the_mean_size": 44.8, "mean_absolute_difference_in_changes_between_members_as_percent_of_their_mean_size": 22.8}}}, {"quantity": "the energy to take off GeX₄(g), in eV", "methods_and_checks": ["r²SCAN+rVV10. Each value is one local removal from the lowest structure that a search found, with ligands from within 5 Å. What stays behind was only relaxed, so a value is an upper bound, and can jump by several eV between members with the atom that was within reach and how well its hole heals. All the methods share those structures, so their agreement doesn't make such a jump a trend in etching. None has been checked against a measurement. RPBE, rev-vdW-DF2 and HSE06 are single points on the r²SCAN+rVV10 structures and lattice, and of those only rev-vdW-DF2 has dispersion. The cell keeps the untreated lattice, so a modified layer can be strained. Energies have no zero-point, thermal or spin–orbit terms, and none is a barrier."], "members": [{"member": "F", "note": "Bonds cut: 2 Ge–Ge and 3 Ge–F. It had 2 of its 4 ligands, and took 2 from other atoms. With the rest in its lowest known form it would be 3.07 eV in r²SCAN+rVV10.", "r²SCAN+rVV10": 3.25, "RPBE": 1.64, "rev-vdW-DF2": 2.49, "HSE06": 2.74}, {"member": "Cl", "note": "Bonds cut: 1 Ge–Ge and 1 Ge–Cl. It had 3 of its 4 ligands, and took 1 from other atoms.", "r²SCAN+rVV10": 1.96, "RPBE": 0.55, "rev-vdW-DF2": 1.6, "HSE06": 1.25}, {"member": "Br", "note": "Bonds cut: 2 Ge–Ge and 2 Ge–Br. It had 2 of its 4 ligands, and took 2 from other atoms. With the rest in its lowest known form it would be 2.08 eV in r²SCAN+rVV10.", "r²SCAN+rVV10": 2.95, "RPBE": 0.64, "rev-vdW-DF2": 2.46, "HSE06": 1.88}, {"member": "I", "note": "Bonds cut: 1 Ge–Ge and 1 Ge–I. It had 3 of its 4 ligands, and took 1 from other atoms. With the rest in its lowest known form it would be 1.65 eV in r²SCAN+rVV10.", "r²SCAN+rVV10": 2.12, "RPBE": -0.03, "rev-vdW-DF2": 1.75, "HSE06": 1.08}], "agreement": {"margin": 0.03, "all methods": {"on_each_member's_sign": {"agree": 3, "disagree": 0, "too_close_to_tell": 1}, "on_each_pair's_order": {"agree": 4, "disagree": 1, "too_close_to_tell": 1}}, "RPBE against r²SCAN+rVV10": {"on_each_member's_sign": {"agree": 3, "disagree": 0, "too_close_to_tell": 1}, "on_each_pair's_order": {"agree": 5, "disagree": 1}, "mean_difference": -1.87, "mean_absolute_difference_as_percent_of_the_mean_size": 72.8, "mean_absolute_difference_in_changes_between_members_as_percent_of_their_mean_size": 68.9}, "rev-vdW-DF2 against r²SCAN+rVV10": {"on_each_member's_sign": {"agree": 4, "disagree": 0}, "on_each_pair's_order": {"agree": 5, "disagree": 0, "too_close_to_tell": 1}, "mean_difference": -0.495, "mean_absolute_difference_as_percent_of_the_mean_size": 19.3, "mean_absolute_difference_in_changes_between_members_as_percent_of_their_mean_size": 28.1}, "HSE06 against r²SCAN+rVV10": {"on_each_member's_sign": {"agree": 4, "disagree": 0}, "on_each_pair's_order": {"agree": 5, "disagree": 1}, "mean_difference": -0.833, "mean_absolute_difference_as_percent_of_the_mean_size": 32.4, "mean_absolute_difference_in_changes_between_members_as_percent_of_their_mean_size": 42.8}}}, {"quantity": "the energy to take off GeX₃(g), in eV", "methods_and_checks": ["r²SCAN+rVV10. Each value is one local removal from the lowest structure that a search found, with ligands from within 5 Å. What stays behind was only relaxed, so a value is an upper bound, and can jump by several eV between members with the atom that was within reach and how well its hole heals. All the methods share those structures, so their agreement doesn't make such a jump a trend in etching. None has been checked against a measurement. RPBE, rev-vdW-DF2 and HSE06 are single points on the r²SCAN+rVV10 structures and lattice, and of those only rev-vdW-DF2 has dispersion. The cell keeps the untreated lattice, so a modified layer can be strained. Energies have no zero-point, thermal or spin–orbit terms, and none is a barrier."], "members": [{"member": "Cl", "note": "Bonds cut: 1 Ge–Ge. It had 3 of its 3 ligands already. Its own record lists a doubt.", "r²SCAN+rVV10": 2.52, "RPBE": 0.97, "rev-vdW-DF2": 1.93, "HSE06": 2.15}, {"member": "I", "note": "Bonds cut: 2 Ge–Ge and 2 Ge–I. It had 2 of its 3 ligands, and took 1 from other atoms. With the rest in its lowest known form it would be 1.68 eV in r²SCAN+rVV10, by a run with a doubt. Its own record lists a doubt.", "r²SCAN+rVV10": 1.9, "RPBE": -0.49, "rev-vdW-DF2": 1.55, "HSE06": 0.89}], "agreement": {"margin": 0.03, "all methods": {"on_each_member's_sign": {"agree": 1, "disagree": 1}, "on_each_pair's_order": {"agree": 1, "disagree": 0}}, "RPBE against r²SCAN+rVV10": {"on_each_member's_sign": {"agree": 1, "disagree": 1}, "on_each_pair's_order": {"agree": 1, "disagree": 0}, "mean_difference": -1.97, "mean_absolute_difference_as_percent_of_the_mean_size": 89.1, "mean_absolute_difference_in_changes_between_members_as_percent_of_their_mean_size": 135.5}, "rev-vdW-DF2 against r²SCAN+rVV10": {"on_each_member's_sign": {"agree": 2, "disagree": 0}, "on_each_pair's_order": {"agree": 1, "disagree": 0}, "mean_difference": -0.47, "mean_absolute_difference_as_percent_of_the_mean_size": 21.3, "mean_absolute_difference_in_changes_between_members_as_percent_of_their_mean_size": 38.7}, "HSE06 against r²SCAN+rVV10": {"on_each_member's_sign": {"agree": 2, "disagree": 0}, "on_each_pair's_order": {"agree": 1, "disagree": 0}, "mean_difference": -0.69, "mean_absolute_difference_as_percent_of_the_mean_size": 31.2, "mean_absolute_difference_in_changes_between_members_as_percent_of_their_mean_size": 103.2}}}]}